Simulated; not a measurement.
{"series": "Capture at the (+2/+1) level of O_i in silicon, alone and with a neighbouring defect", "what_changes": "the neighbour", "about": "These values are gathered from the members' own records, and the series may have further members that aren't given here. A pair of members is compared in the methods that have both. The methods disagree on it if two put it in opposite orders, each by more than any stated margin, and it's otherwise too close to tell if one is within that margin. Signs are counted likewise. A percentage is null where the mean size is within the margin. Agreement between methods doesn't show that they're right.", "quantities": [{"quantity": "the level above the valence band, in eV", "methods_and_checks": ["DFT, in supercells of 120 to 224 sites, with the screened hybrid HSE06, r²SCAN with 1/ε∞ of exact exchange (DD-r²SCAN), the middle-range hybrid HISS and plain r²SCAN. Each has its own band edges and its own curves, along the line between the two charges' minima. A small v is a vacancy. HSE06's levels passed their lab check, missing 55 measured ones, mostly in Si, Ge and GaN, by 0.13 eV on average (10% of the gap), while HISS's and r²SCAN's failed it. HSE06's differences within a host missed by 0.14 eV, nearly their own mean size, its only three in oxides were about 0.4 eV too shallow, and no gate oxide or silicon nitride was checked."], "members": [{"member": "S_Si–O_i", "note": "Its own record has further notes.", "HSE06": 0.48, "DD-r²SCAN": 0.38, "HISS": 0.62, "r²SCAN": 0.19}, {"member": "Se_Si–O_i", "HSE06": 0.59, "DD-r²SCAN": 0.52, "HISS": 0.82, "r²SCAN": 0.27}, {"member": "Te_Si–O_i", "HSE06": 0.77, "DD-r²SCAN": 0.71, "HISS": 1.05, "r²SCAN": 0.43}], "agreement": {"margin": 0.03, "all methods": {"on_each_member's_sign": {"agree": 3, "disagree": 0}, "on_each_pair's_order": {"agree": 3, "disagree": 0}}, "DD-r²SCAN against HSE06": {"on_each_member's_sign": {"agree": 3, "disagree": 0}, "on_each_pair's_order": {"agree": 3, "disagree": 0}, "mean_difference": -0.0767, "mean_absolute_difference_as_percent_of_the_mean_size": 12.5, "mean_absolute_difference_in_changes_between_members_as_percent_of_their_mean_size": 13.8}, "HISS against HSE06": {"on_each_member's_sign": {"agree": 3, "disagree": 0}, "on_each_pair's_order": {"agree": 3, "disagree": 0}, "mean_difference": 0.217, "mean_absolute_difference_as_percent_of_the_mean_size": 35.3, "mean_absolute_difference_in_changes_between_members_as_percent_of_their_mean_size": 48.3}, "r²SCAN against HSE06": {"on_each_member's_sign": {"agree": 3, "disagree": 0}, "on_each_pair's_order": {"agree": 3, "disagree": 0}, "mean_difference": -0.317, "mean_absolute_difference_as_percent_of_the_mean_size": 51.6, "mean_absolute_difference_in_changes_between_members_as_percent_of_their_mean_size": 17.2}}}, {"quantity": "the mean of the two charges' relaxation energies, in eV", "methods_and_checks": ["DFT, in supercells of 120 to 224 sites, with the screened hybrid HSE06, r²SCAN with 1/ε∞ of exact exchange (DD-r²SCAN), the middle-range hybrid HISS and plain r²SCAN. Each has its own band edges and its own curves, along the line between the two charges' minima. A small v is a vacancy. These missed their lab check: 20 in HSE06, mostly in GaN, were too large by 0.17 eV on average (53% of their mean), as an offset and not a factor, though changes within a host were good to 28%."], "members": [{"member": "S_Si–O_i", "note": "Its own record has further notes.", "HSE06": 0.19, "DD-r²SCAN": 0.2, "HISS": 0.28, "r²SCAN": 0.14}, {"member": "Se_Si–O_i", "HSE06": 0.04, "DD-r²SCAN": 0.05, "HISS": 0.15, "r²SCAN": 0.04}, {"member": "Te_Si–O_i", "HSE06": 0.03, "DD-r²SCAN": 0.04, "HISS": 0.04, "r²SCAN": 0.03}], "agreement": {"margin": 0.03, "all methods": {"on_each_member's_sign": {"agree": 2, "disagree": 0, "too_close_to_tell": 1}, "on_each_pair's_order": {"agree": 2, "disagree": 0, "too_close_to_tell": 1}}, "DD-r²SCAN against HSE06": {"on_each_member's_sign": {"agree": 2, "disagree": 0, "too_close_to_tell": 1}, "on_each_pair's_order": {"agree": 2, "disagree": 0, "too_close_to_tell": 1}, "mean_difference": 0.01, "mean_absolute_difference_as_percent_of_the_mean_size": 11.5, "mean_absolute_difference_in_changes_between_members_as_percent_of_their_mean_size": 0.0}, "HISS against HSE06": {"on_each_member's_sign": {"agree": 2, "disagree": 0, "too_close_to_tell": 1}, "on_each_pair's_order": {"agree": 2, "disagree": 0, "too_close_to_tell": 1}, "mean_difference": 0.07, "mean_absolute_difference_as_percent_of_the_mean_size": 80.8, "mean_absolute_difference_in_changes_between_members_as_percent_of_their_mean_size": 62.5}, "r²SCAN against HSE06": {"on_each_member's_sign": {"agree": 2, "disagree": 0, "too_close_to_tell": 1}, "on_each_pair's_order": {"agree": 2, "disagree": 0, "too_close_to_tell": 1}, "mean_difference": -0.0167, "mean_absolute_difference_as_percent_of_the_mean_size": 19.2, "mean_absolute_difference_in_changes_between_members_as_percent_of_their_mean_size": 31.2}}}, {"quantity": "the classical barrier to capturing a hole, in eV, where the level is in the gap and the curves give one under 2.5", "methods_and_checks": ["DFT, in supercells of 120 to 224 sites, with the screened hybrid HSE06, r²SCAN with 1/ε∞ of exact exchange (DD-r²SCAN), the middle-range hybrid HISS and plain r²SCAN. Each has its own band edges and its own curves, along the line between the two charges' minima. A small v is a vacancy. These missed their lab check: half of 16 in HSE06 were 0.12 to 2.3 eV where the measured activation energy is under 0.09, so a high one doesn't show that the real capture is slow."], "members": [{"member": "S_Si–O_i", "note": "Its own record has further notes.", "DD-r²SCAN": 0.06, "r²SCAN": 0.0}, {"member": "Se_Si–O_i", "note": "HISS's rests on an extended curve."}, {"member": "Te_Si–O_i", "note": "HSE06's is over 2.5."}]}]}